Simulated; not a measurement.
{"formula": "RbHgFe2Cl8", "space_group": "C2/m", "property": "magnetic ground state among collinear orders", "method": {"name": "r²SCAN+U+rVV10 (U = 2.5 eV on Fe)", "program": "dft", "known_error": "On oxides and halides with a U in our tests, it told rightly whether a magnet has a net moment or is an antiferromagnet in 158 of 184, missed measured ordered moments by 0.3 μB on average, and gave an order to 10 of 11 that really have none. Its competing phases and elements may have used any of our builds. Put on one zero, their energies agreed within 0.13 meV per atom in nine of ten, but about one magnetic run in fifty ended in another state."}, "notes": ["The moments are spins alone, and a site's is that within a sphere whose radius is about 0.4 of its atom's shortest bond.", "A label such as Cl1 counts that element's sites, in the structure's order.", "The values with spin–orbit coupling rest on a further run, with no atom moved and the spins started along c. All the others leave it out.", "In our tests on five chlorides and bromides, the gap in r²SCAN with a U was up to 1.5 eV too narrow."], "caution": "Some of these results are doubtful; see the notes after them.", "structure": {"cell": {"a": 12.677, "b": 6.967, "c": 8.008, "beta": 108.81}, "sites": [["Rb", "2a", 0, 0, 0], ["Hg", "2d", 0, 0.5, 0.5], ["Fe", "4i", 0.2128, 0, 0.6881], ["Cl", "4i", 0.1623, 0, 0.3994], ["Cl", "4i", 0.3964, 0, 0.7953], ["Cl", "8j", 0.1388, 0.2532, 0.7766]], "relaxed_in": "r²SCAN+U+rVV10 (U = 2.5 eV on Fe)", "starting_structure": "a calculated one from the Alexandria database"}, "values": {"magnetic_order": "ferromagnetic", "kind_of_order_is_decided_in_this_method": false, "net_moment_μB_per_formula_unit": 9.0, "magnetisation_T": 0.31, "site_moments_μB": {"Hg": -0.29, "Fe": 3.84, "Cl1": 0.15, "Cl2": 0.11, "Cl3": 0.09}, "with_spin_orbit": {"sizes_of_spin_moments_μB": {"Hg": 0.29, "Fe": 3.84}, "net_spin_moment_μB_per_formula_unit": 9.0}, "without_it_on_the_same_k_points": {"sizes_of_spin_moments_μB": {"Hg": 0.29, "Fe": 3.84}, "net_spin_moment_μB_per_formula_unit": 9.0}, "list_of_orders": [{"order": "parallel spins", "energy_meV_per_magnetic_atom": 0}, {"order": "spins opposed in none of the Fe–Fe pairs at 4.89 Å, none at 5.26 Å and all at 5.91 Å", "energy_meV_per_magnetic_atom": 0.4}, {"order": "spins opposed in half of the Fe–Fe pairs at 4.89 Å, none at 5.26 Å and half at 5.91 Å", "energy_meV_per_magnetic_atom": 13.2}, {"order": "spins opposed in all of the Fe–Fe pairs at 4.89 Å, none at 5.26 Å and none at 5.91 Å", "energy_meV_per_magnetic_atom": 25}]}, "ground_state": {"method": "r²SCAN+U+rVV10", "program": "dft", "energy_above_hull_meV_per_atom": 114}, "notes_on_the_results": {"notes": ["By their coarse meshes of k-points, the list's energies can be several meV off.", "The crystal's relaxation moved far from the starting structure.", "The magnetic order is undecided, since the lowest states are too close to rank with confidence. One of them has opposed spins and no net moment, and the values are for another. The opposed moments on Hg are too small to count in the order's name, and over 0.5 μB they would make it ferrimagnetic.", "This is the lowest state found from 19 collinear starts. The list's distances and energies, per Fe, are from rougher runs with fewer k-points, on the structure relaxed from parallel spins. With the two compared states relaxed and with the full k-points, the best other state lies 0.3 meV per Fe higher. The gap depends on the order: in r²SCAN+U+rVV10 and on the same k-points, another state, with opposed spins and no net moment, has a gap that is 0.18 eV wider. The list leaves out further states, from +27 up.", "The electrons with a U may settle in several states, and this is the lowest that a search found in this cell."]}}